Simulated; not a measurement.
{"formula": "PrFe4P12", "space_group": "Im-3", "property": "the elastic constants, and the bulk, shear and Young's moduli", "method": {"name": "small strains, starting from the crystal as relaxed in r²SCAN+D4", "program": "our DFT code", "run_in": "r²SCAN+D4", "as_run": ["Our DFT code strained the relaxed crystal, in r²SCAN+D4."], "in_general": "The cell is strained slightly along each independent direction, its atoms are relaxed, and the elastic constants are read from the stresses, in the ground state's own method and magnetic order. The moduli are Hill's means for a dense polycrystal at 0 K. They say how a perfect crystal gives at first, and nothing of when it yields or breaks. Our DFT code, VASP or ABINIT gives the forces and stresses, and our own scripts fit the constants to them. Outside our DFT code they also relax the atoms, and they correct VASP's stress for its cutoff.", "caveats": ["Our PAW files hold the 4f electrons of Pr in the core, as those of a trivalent ion, so its 4f moments and levels are left out unless a method treats that shell by name."]}, "notes": ["Our DFT code strained the relaxed crystal, in r²SCAN+D4."], "values": {"bulk_modulus_in_GPa": 169, "shear_modulus_in_GPa": 132, "Young's_modulus_in_GPa": 315}, "structure": {"cell": {"a": 7.772}, "sites": [["Pr", "2a", 0, 0, 0], ["Fe", "8c", 0.25, 0.25, 0.25], ["P", "24g", 0, 0.1511, 0.3536]], "relaxed_in": "r²SCAN+D4", "starting_structure": "a measured one from the Crystallography Open Database"}, "notes_on_the_results": {"notes": ["Elastic constants in GPa (atoms relaxed under strains of about 2%): C₁₁ = 356, C₁₂ = 75.6, C₄₄ = 127.", "A polycrystal, by Hill's mean: bulk modulus 169 GPa, shear modulus 132 GPa, Young's modulus 315 GPa, Poisson's ratio 0.19.", "A scan of these strained cells with the program dftd4 found no sharp step in D4."]}, "run_times": {"this_calculation": ["Our DFT code, r²SCAN+D4 relaxation in a fixed cell for the elastic constants, 3 runs (17 atoms, 10×10×10 k-mesh): from 48 s (3 steps) to 1.9 min (5 steps) on 16 vCPUs, summing to 4.5 min.", "dftd4, D4 dispersion coefficients under strain (17 atoms): 1 s on 4 vCPUs (AMD EPYC).", "Together these used 72 vCPU-minutes."]}}